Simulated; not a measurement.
{"formula": "Mn3Rh4Ge", "space_group": "I4/mmm", "property": "magnetic moments under pressure", "method": {"name": "r²SCAN, from cells of slightly less and more volume with the shape and atoms relaxed, at 0 K", "program": "dft", "known_error": "In our tests of r²SCAN on three strongly magnetic metals, the net moment's fall with pressure was within 12% of the measured one in two of them, but three times too small in YFe₂, and in 29 crystals whose d ln m/d ln V was 1 or more, another meta-GGA found no magnetic order in half, and typically differed by a factor of two in the rest."}, "notes": ["r²SCAN can give V, Cr or Mn moments that are too large, or that the real metal lacks, and may then make it far too soft. In one test, on ten metals in which a third or more of the atoms were of those elements and had at least 1 μB, three bulk moduli were 24 to 43% below the measured ones, and the rest within 18%.", "The remaining notes are on the crystal's structure and ground state.", "r²SCAN can give a metal moments that are too large, or that the real one lacks, and can choose the wrong order.", "r²SCAN's large moments on Mn made several metals' volumes over 5% too large in our tests."], "values": {"log_moment_slope_with_log_volume": 0.39, "hydrostatic_bulk_modulus_GPa": 187}, "structure": {"cell": {"a": 4.273, "c": 12.127}, "sites": [["Mn", "2a", 0, 0, 0], ["Mn", "4e", 0, 0, 0.2494], ["Rh", "8g", 0, 0.5, 0.1221], ["Ge", "2b", 0, 0, 0.5]], "relaxed_in": "r²SCAN", "starting_structure": "a calculated one from the Alexandria database"}, "ground_state": {"method": "r²SCAN", "program": "dft", "energy_above_hull_meV_per_atom": 3, "magnetic_order": "ferromagnetic"}, "notes_on_the_results": {"notes": ["With 2% less and more volume (steps of 0.02 in ln V), and the shape and atoms relaxed, in the same magnetic order, the pressure changes by +3.92 and −3.55 GPa, which is a bulk modulus of 187 GPa. Each 1% of volume changes a by 0.32% and c by 0.36%.", "The integral of the spin density's size, which is 1.78 μB per atom, changes by −0.79% when squeezed and by +0.77% when stretched, so d ln m/d ln V is 0.39. The net moment changes by −0.097 and +0.095 μB per formula unit."]}, "run_times": {"this_property": ["r²SCAN relaxation in a fixed cell, 5 runs (8 atoms, 800 k-points, spin-polarised): from 12 s to 24 s (both of those: 3 steps) on 16 vCPUs (AMD EPYC), summing to 86 s."]}}